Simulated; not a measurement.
{"formula": "Na3LiP2O7", "space_group": "C222_1", "property": "Seebeck coefficient against doping and temperature", "of": {"carriers": "holes"}, "method": {"name": "Boltzmann equation at a constant relaxation time, on r²SCAN's bands with spin–orbit coupling", "program": "The DFT code and BoltzTraP2 26.3.1", "known_error": "In our only tests with gaps over 1 eV in r²SCAN, on three oxides and TiCoSb, whose gaps reach 2.2 eV, it fell short of all 14 measured coefficients, typically by a third. Our checks add no k-points between the lines that a note describes, so a value can occasionally be off by several times what they show, above all where many bands cross near an edge, as in a supercell."}, "notes": ["Each mass is that of one parabolic band with as many holes and the same conductivity or Seebeck coefficient.", "The values without an axis are for grains of all orientations side by side.", "While one sign of carrier conducts, the coefficient depends on how the relaxation time changes with energy, and not on its length. The second set of values has scattering in proportion to the density of states, which in doped crystals missed measurements by more, nearly always falling short, and sometimes had the wrong sign.", "The highest power factor is sought among the dopings of 10¹⁷ to 10²¹ per cm³ that give the coefficient the carriers' own sign, and leave the Fermi level within 0.5 eV of the gap.", "Doping only moves the Fermi level in the static crystal's bands, which is crude at 10²¹ per cm³. Phonon drag and polarons are left out, and whether the crystal can be so doped or so heated isn't calculated.", "The remaining notes are on the crystal's structure and ground state.", "The gap in r²SCAN is typically 20 to 30% too narrow, by our tests."], "caution": "Some of these results are doubtful; see the notes after them.", "values": {"net_doping_per_cm3": [1e+18, 1e+19, 1e+20, 1e+21], "seebeck_coefficient_microvolt_per_K": {"300 K": [747, 548, 352, 166], "600 K": [823, 625, 426, 231], "900 K": [862, 664, 466, 268]}, "seebeck_coefficient_with_scattering_by_density_of_states_microvolt_per_K": {"300 K": [682, 484, 287, 106], "600 K": [776, 577, 380, 187], "900 K": [827, 628, 430, 234]}, "seebeck_coefficient_by_axis_microvolt_per_K": {"a": {"300 K": [718, 520, 323, 132], "600 K": [786, 588, 390, 192], "900 K": [833, 635, 436, 240]}, "b": {"300 K": [733, 535, 337, 147], "600 K": [800, 602, 404, 207], "900 K": [840, 641, 443, 245]}, "c": {"300 K": [null, null, null, null], "600 K": [null, null, null, null], "900 K": [null, null, null, null]}}, "conductivity_over_relaxation_time_1e18_per_ohm_m_s": {"300 K": [0.0029, 0.029, 0.28, 2.5], "600 K": [0.0018, 0.018, 0.18, null], "900 K": [null, null, null, null]}, "conductivity_over_relaxation_time_by_axis_1e18_per_ohm_m_s": {"a": {"300 K": [0.0025, 0.025, 0.24, 1.9], "600 K": [0.0012, 0.012, 0.12, 1.0], "900 K": [0.00073, 0.0073, 0.072, 0.66]}, "b": {"300 K": [0.0018, 0.018, 0.18, 1.5], "600 K": [0.00097, 0.0096, 0.095, 0.86], "900 K": [0.00063, 0.0063, 0.062, 0.58]}, "c": {"300 K": [null, null, null, null], "600 K": [null, null, null, null], "900 K": [null, null, null, null]}}, "fermi_level_below_the_valence_band_top_eV": {"300 K": [-0.16, -0.1, -0.04, 0.03], "600 K": [-0.39, -0.27, -0.15, -0.03], "900 K": [-0.64, -0.46, -0.28, -0.1]}, "conductivity_mass_in_electron_masses": {"300 K": [9.8, 9.8, 9.9, 11], "600 K": [16, 16, 16, null], "900 K": [null, null, null, null]}, "seebeck_mass_in_electron_masses": {"300 K": [7.1, 7.1, 7.1, 7.1], "600 K": [6.4, 6.4, 6.4, 6.2], "900 K": [5.8, 5.8, 5.8, 5.7]}, "highest_power_factor_over_relaxation_time_1e10_W_per_m_K2_s": {"300 K": 6.9, "600 K": null, "900 K": null}, "doping_at_that_power_factor_per_cm3": {"300 K": 1e+21, "600 K": null, "900 K": null}, "seebeck_coefficient_at_that_power_factor_microvolt_per_K": {"300 K": 169, "600 K": null, "900 K": null}, "gap_of_these_bands_eV": 5.82}, "structure": {"cell": {"a": 5.485, "b": 9.108, "c": 12.2}, "sites": [["Na", "4a", 0.1544, 0, 0], ["Na", "8c", 0.1271, 0.3268, 0.8802], ["Li", "4b", 0, 0.0399, 0.25], ["P", "8c", 0.1419, 0.3326, 0.1481], ["O", "4b", 0, 0.4097, 0.25], ["O", "8c", 0.0429, 0.3254, 0.4442], ["O", "8c", 0.147, 0.0621, 0.6276], ["O", "8c", 0.227, 0.1821, 0.1871]], "relaxed_in": "r²SCAN", "starting_structure": "a calculated one from the Materials Project"}, "ground_state": {"method": "r²SCAN", "program": "dft", "energy_above_hull_meV_per_atom": 0, "magnetic_order": "none"}, "notes_on_the_results": {"notes": ["The holes are so heavy that they may hop rather than move in bands, which the calculation assumes.", "The bands have a gap of 5.82 eV, against a gap of 5.82 eV without spin–orbit coupling.", "The sums count the calculated bands' states within 1.2 eV of the band edges, with BoltzTraP2's limit on the Fermi function's argument (fd._FD_XMAX) set to 60. For the second set, our script finds the mean squared velocity at each energy in bins of 0.005 meV, on up to eight randomly shifted k-meshes.", "BoltzTraP2 interpolated the bands from 238 k-points that symmetry leaves distinct, and misses further points near the edges by about 1 meV. The crystal's lattice planes lie up to 12.2 Å apart, so each k-point near a band edge was put on a line of 12 across the zone, at right angles to those planes. As a check, the sums were repeated with lines of half as many, and with a Fourier series that is smoother from one line to the next, each time with other random shifts. That changes the given tables of Seebeck coefficients and conductivities by 5% or less, with a coefficient's size taken as at least 86 μV/K and at most 500. Any that it changes by over 5%, or doesn't give, is null, as is an axis's coefficient wherever its conductivity is. So is any mass or power factor that rests on one, or itself changes by over 10%, or whose best doping isn't settled."]}, "run_times": {"this_property": ["r²SCAN+SOC single point with band energies, 3 runs (26 atoms, 30 k-points): from 32 s (bands at 26 k-points) to 59 s (bands at 66 k-points) on 16 vCPUs (AMD EPYC), summing to 2.1 min.", "r²SCAN+SOC single point with band energies (26 atoms, 30 k-points, bands at 160 k-points): 8.5 min on 16 vCPUs (Intel Xeon).", "BoltzTraP2, band interpolation and Boltzmann transport, 3 runs (26 atoms, 28 bands): from 36 s (238 irreducible k-points) to 44 s (172 irreducible k-points) on 4 vCPUs (AMD EPYC), summing to 2.1 min.", "Together these used 3.0 vCPU-hours."]}}